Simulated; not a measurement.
{"title": "A matched pair for the selective deposition of Mo: Mo(NMe₂)₄, with no inhibitor, on TaN(100) and on SiO₂", "precursor": "Mo(NMe₂)₄ [tetrakis(dimethylamido)molybdenum]", "co-reactant": "H₂ [hydrogen]", "series": ["Selective deposition: Mo(NMe₂)₄ [tetrakis(dimethylamido)molybdenum], with no inhibitor, on two surfaces. The first is each member in turn, and the second is amorphous SiO₂ with 4.1 OH per nm²", "Selective deposition: each precursor, with no inhibitor, on two surfaces. The first is bare cubic TaN(100), distorted, and the second is amorphous SiO₂ with 4.1 OH per nm²"], "method": "Plane-wave PAW DFT, on periodic slabs. Learned potentials quenched any glass and proposed the poses and paths, and r²SCAN+rVV10 refined the lowest, so it gives the structures, bond lengths and charges. The other functionals' energies are single points on those structures, with hybrids only where the slab has a gap. A lower pose or path may exist, and only a few sorts of first reaction were searched.", "known_errors": "Such calculations failed our test of whether they predict a measured selectivity. A kinetic rule, which we fixed beforehand, turned their energies into a call of growth on one surface, on the other, or with no selectivity. It was right for 22 of 50 published cases (44%), where always saying “no selectivity” is right for 25. Of the 25 selective cases it got 6 and had 3 backwards, and it called 9 of the other 25 selective. Where all the functionals agreed it was right for 19 of 38. On 24 further cases it got 11, as does that same guess. This tests the slabs, the energies and that rule together, and says nothing of any one energy's accuracy. The simpler comparisons of rates that are given here weren't tested themselves, and neither they nor the methods' agreement should be read as a forecast of whether or where a film grows. Each surface is one small, ideal patch, which is taken to stay as it is. A rate is that of the most reactive site that was found, however scarce, so a face with few such sites can seem as reactive as one with many. Steps, grain boundaries, dirt, later reactions, the precursor's decomposition in the gas and the growth of nuclei are left out, so a ratio of first steps' rates isn't a film's selectivity. This method's transition states missed our check against measurements: r²SCAN+rVV10 put 18 of 19, mostly of small molecules on silicon and metals, lower against the gas than experiments do, and was off by 0.38 eV on average (76% of their mean size, or 3.7 decades in a rate at 250 °C), and rev-vdW-DF2 by 0.30 eV (59%). A second check judged r²SCAN+rVV10's mean errors by pass marks that we fixed beforehand. Its measurements are mostly of small molecules, and its desorptions mostly of weakly bound ones, near 200 K. The 55 free-energy barriers to desorption from metals were 22% off, mostly too high, which passes, but is no better than guessing one value for all (rev-vdW-DF2 was 30% off, mostly too low, and misses). Without Au and Ag r²SCAN+rVV10's error is 32%, which would miss. The 31 on bare oxides and graphite were 18% off, which passes (rev-vdW-DF2 was 29% off, and misses). The 20 prefactors of desorption were 1.5 decades off, mostly too high, which only just passes, but is no better than guessing one value for all. The 16 free-energy barriers to a first reaction on metals were 26% off, mostly too low, which misses (rev-vdW-DF2 was 26% off, mostly too low, and misses). The 14 free-energy barriers to a layer's decomposition on metals were 51% off, mostly too high, which misses, and is no better than guessing one value for all (rev-vdW-DF2 was 50% off, and misses). The worst was four times too high, in a perfect layer that left its fragments no free site, and 3 more layers gave no value. The 10 chances that a precursor reacts at a collision were 4.2 decades off, too high in 8, which misses, and is no better than guessing one value for all (rev-vdW-DF2 was 4.0 decades off, too high in 8, and misses). About half of those references are our estimates from the dose that saturates a face, whereas the calculation is for its best site. The 12 chances that H₂ or CH₄ reacts at a collision with a metal were 1.6 decades off, too high in 12, which passes (rev-vdW-DF2 was 1.0 decades off, too high in 10, and passes). The 43 full layers' densities were 27% off, which misses. On metals the outcome was right for 42 of 43 molecules that react on heating, and 18 of 27 that leave whole, which misses. Another 5 of its slowest cases hadn't ended. No rate was checked for a precursor of Mo, Ru or Hf, on a native oxide, or for any precursor on a layer. The TaN(100) slab isn't in its lowest form. The values here count from the slab as it was prepared, unless they say otherwise. We didn't test whether a state has taken a lower form. Our TaN(100) has only three planes, which may be too few. The SiO₂ slab isn't in its lowest form. The values here count from the slab as it was prepared, unless they say otherwise.", "definitions": "Energies are electronic ones, in eV, with no zero-point term. A binding energy, a top and a reaction energy count from the surface and the molecule apart, and are negative where they lie lower. A reaction's top is its highest saddle, or what stands in for one, and its products may lie higher still. Its barrier is that top above the whole molecule's bound state, as it's given. No barrier was searched between that state and the gas or a path's start, so the desorption barrier is taken as the binding's size. A reaction's values are those of the site where its path was followed, and its product may lie lower at another. A table of the fastest reaction's rates takes each method's own fastest at each temperature. A star marks what is bound to the surface, and ·H a molecule or ligand that has taken up a hydrogen.", "rates": {"about": "Rates are by transition-state theory, from each named method's energies on r²SCAN+rVV10's structures, with a value for each temperature. The spread is the range of the methods' logarithms. rev-vdW-DF2 and optB88-vdW are close kin, so their agreement shows little. Gases are ideal, with their translation, rigid rotation, symmetry number and spin. Calculated vibrations are r²SCAN+rVV10's harmonic ones, of the whole molecule and of the surface's light atoms that it engages. A small imaginary one counts as real, and any under 50 cm⁻¹ is raised to that. Estimated vibrations come from a rule of ours, which turns a gas's rigid motions into soft vibrations and is fitted to calculated ones, so their prefactors are only typical ones. On 919 calculated states, most of them outside that fit, it misses the free energy's thermal part by 12% on average (about 13-fold in a rate at 280 °C), and by far more with bulky ligands, so it's shifted to match a like calculated state where there is one. Every site is taken to cover 0.2 nm², to match the calculated one, to ignore its neighbours and to trap each molecule that strikes it while it's empty. Desorption follows from that by detailed balance. “At once” marks a constant over kT/h, about 10¹³ s⁻¹, where this theory fails and no spread is given. A reaction's rate is how fast an unreacted site is converted for good, if that were its only reaction. A product can fall back until its by-product leaves, or until a further step uses it up, which is assumed to take a second. Only the time that a site spends unreacted is counted, so a rate can exceed that step's. A reaction with no barrier, whose product lies below the bound molecule, is taken straight from the gas, with no wait as that molecule, so its rate is an upper limit. An H atom that splits off an arriving molecule on a metal is assumed not to return. The rate includes the wait for a molecule, so it can't exceed the collisions, and methods that all reach that limit may still differ on the barrier. Tunnelling, other conformers and a weakly bound molecule's free gliding are left out, so the spread isn't the whole error. These are single steps on an ideal face, and not rates of growth.", "celsius": [150, 250, 350], "pressures_Pa": {"precursor": 10, "co-reactant": 100}}, "surfaces": {"TaN(100)": {"is": "bare cubic TaN(100), distorted", "note": "Real cubic TaN has vacancies. This perfect, thin slab distorts, which lifts one top N in four and lowers the energy by about 0.17 eV for each top Ta. That pattern is this cell's, not a measured one, and an adsorbate can change it.", "work_function_eV": {"r²SCAN+rVV10": 3.34}}, "SiO₂": {"is": "amorphous SiO₂ with 4.1 OH per nm²", "note": "This is one patch of 1.5 nm² of one glass, whose sites differ from each other and from other patches'. It has strained small rings, and hollows about 5 Å deep.", "slab's_band_edges_from_the_vacuum_eV": {"r²SCAN+rVV10": {"highest_filled": -8.15, "lowest_empty": -1.93}, "HSE06-D3(BJ)": {"highest_filled": -9.09, "lowest_empty": -1.75}}}}, "precursor_on_the_clean_surfaces": {"SiO₂": {"cell": "1.45 nm², 101 atoms before the gas, 1×1 k-points and 540 eV", "whole_molecule": {"held_by": "2 hydrogen bonds between its N and the face's H", "shortest_distances_Å": {"its N to the face's H": 1.6}, "bader_charge_of_the_bound_molecule_e": 0.19, "binding_energy_eV": {"r²SCAN+rVV10": -1.38, "rev-vdW-DF2": -1.27, "optB88-vdW": -1.58, "HSE06-D3(BJ)": -1.42, "ωB97M-V": -1.3, "spread": "0.31 eV (22%)"}, "vibrations": "calculated", "desorption": {"log10_prefactor_per_second_at_250_C": 19.6, "log10_rate_constant_per_second": {"r²SCAN+rVV10": [4.1, 7.1, 9.1], "rev-vdW-DF2": [5.4, 8.1, 10.0], "optB88-vdW": [1.8, 5.2, 7.5], "HSE06-D3(BJ)": [3.7, 6.7, 8.8], "ωB97M-V": [5.1, 7.9, 9.8], "spread": [3.6, 2.9, 2.5]}}}, "fastest_reaction_by_r²SCAN+rVV10_at_250_C": {"equation": "O–H* + Mo(NMe₂)₄ → O–Mo(NMe₂)₃* + HNMe₂", "doubts": ["Some of these results are doubtful; see the notes after them."], "sort": "exchange of its NMe₂ with the face's O–H", "reaction_energy_with_the_by_product_in_the_gas_eV": {"r²SCAN+rVV10": -1.19, "rev-vdW-DF2": -1.06, "optB88-vdW": -1.35, "HSE06-D3(BJ)": -1.28, "ωB97M-V": -1.29, "spread": "0.29 eV (24%)"}, "desorption_barrier_of_the_by_product_eV": {"r²SCAN+rVV10": 0.58, "rev-vdW-DF2": 0.45, "optB88-vdW": 0.6, "HSE06-D3(BJ)": 0.39, "ωB97M-V": 0.6, "spread": "0.21 eV (36%)"}, "vibrations": "calculated", "notes_on_the_results": {"doubts": ["No barrier was found on the path to its product, so its rate is an upper limit."]}}}}, "co_reactant_on_the_clean_surface": {"TaN(100)": {"cell": "1.54 nm², 96 atoms before the gas, 3×3 k-points and 510 eV", "doubts": ["Some of these results are doubtful; see the notes after them."], "whole_molecule": {"held_by": "no bond or hydrogen bond, going by distances", "shortest_distances_Å": {"its H to the face's Ta": 2.24}, "bader_charge_of_the_bound_molecule_e": 0.0, "binding_energy_eV": {"r²SCAN+rVV10": -0.19, "rev-vdW-DF2": -0.08, "optB88-vdW": -0.08, "spread": "0.11 eV (58%)"}, "vibrations": "calculated", "desorption": {"log10_rate_constant_per_second": {"r²SCAN+rVV10": ["at once", "at once", "at once"], "rev-vdW-DF2": ["at once", "at once", "at once"], "optB88-vdW": ["at once", "at once", "at once"]}}}, "fastest_reaction_by_r²SCAN+rVV10_at_250_C": {"equation": "H₂ → H* + H*, on the face's metal atoms", "doubts": ["Some of these results are doubtful; see the notes after them."], "sort": "scission of its H–H bond on the face's metal atoms", "lengths_at_its_top_Å": {"H–H, parting": 1.07}, "bader_charge_of_the_gas's_atoms_at_its_end_e": -0.92, "barrier_eV": {"r²SCAN+rVV10": 0.33, "rev-vdW-DF2": 0.38, "optB88-vdW": 0.4, "spread": "0.07 eV (21%)"}, "top_eV": {"r²SCAN+rVV10": 0.13, "rev-vdW-DF2": 0.3, "optB88-vdW": 0.32, "spread": "0.19 eV (146%)"}, "reaction_energy_eV": {"r²SCAN+rVV10": -1.17, "rev-vdW-DF2": -0.83, "optB88-vdW": -0.94, "spread": "0.34 eV (29%)"}, "vibrations": "calculated", "log10_prefactor_per_second_at_250_C": 12.2, "notes_on_the_results": {"doubts": ["By r²SCAN+rVV10 at 250 °C its H could return within a second, so its rate holds only if that H is carried off."]}}, "log10_rate_of_the_fastest_reaction_per_site_per_second": {"r²SCAN+rVV10": [2.4, 2.7, 2.9], "rev-vdW-DF2": [0.4, 1.1, 1.5], "optB88-vdW": [0.2, 0.9, 1.4], "spread": [2.2, 1.8, 1.5]}, "other_reactions": [{"equation": "H₂ → H* + H*, with one H going to the face's N", "r²SCAN+rVV10": {"top_eV": 0.4, "reaction_energy_eV": -0.54}, "notes_on_the_results": {"doubts": ["At 250 °C its product mostly falls back."]}}], "notes_on_the_results": {"doubts": ["The single point of the bound molecule has a force of 0.13 eV/Å, where the run that made its structure had 0.02. That run had no spin, and the single point has moments."]}}}, "co_reactant_on_what_the_precursor_leaves_at_250_C": {"SiO₂": {"the_fragment": "It's the product of O–H* + Mo(NMe₂)₄ → O–Mo(NMe₂)₃* + HNMe₂. The fragment is taken as given. By r²SCAN+rVV10 at 250 °C and 10 Pa it forms at 10^4.1 s⁻¹ for each site. An atom that is called the face's may be the fragment's.", "cell": "1.45 nm², 128 atoms before the gas, 1×1 k-points and 540 eV", "doubts": ["Some of these results are doubtful; see the notes after them."], "whole_molecule": {"held_by": "2 bonds between its H and the face's Mo", "shortest_distances_Å": {"its H to the face's Mo": 1.76}, "its_most_stretched_bond": "H–H, by 23%", "bader_charge_of_the_bound_molecule_e": -0.16, "binding_energy_eV": {"r²SCAN+rVV10": -0.18, "rev-vdW-DF2": -0.11, "optB88-vdW": -0.09, "HSE06-D3(BJ)": 0.1, "ωB97M-V": 0.13, "spread": "0.31 eV (172%)"}, "vibrations": "calculated", "desorption": {"log10_rate_constant_per_second": {"r²SCAN+rVV10": ["at once", "at once", "at once"], "rev-vdW-DF2": ["at once", "at once", "at once"], "optB88-vdW": ["at once", "at once", "at once"], "HSE06-D3(BJ)": ["at once", "at once", "at once"], "ωB97M-V": ["at once", "at once", "at once"]}}}, "fastest_reaction_by_r²SCAN+rVV10_at_250_C": {"equation": "Mo(NMe₂)₃* + H₂ → MoH(NMe₂)₂* + HNMe₂", "sort": "transfer of its hydrogen to the fragment's NMe₂", "lengths_at_its_top_Å": {"H–H, parting": 1.09, "H–N, forming": 1.28, "Mo–H, forming": 1.83}, "barrier_eV": {"r²SCAN+rVV10": 1.02, "rev-vdW-DF2": 1.05, "optB88-vdW": 1.08, "HSE06-D3(BJ)": 0.81, "ωB97M-V": 0.79, "spread": "0.29 eV (28%)"}, "top_eV": {"r²SCAN+rVV10": 0.84, "rev-vdW-DF2": 0.93, "optB88-vdW": 0.99, "HSE06-D3(BJ)": 0.91, "ωB97M-V": 0.92, "spread": "0.15 eV (18%)"}, "reaction_energy_with_the_by_product_in_the_gas_eV": {"r²SCAN+rVV10": 0.84, "rev-vdW-DF2": 0.89, "optB88-vdW": 0.98, "HSE06-D3(BJ)": 0.77, "ωB97M-V": 0.74, "spread": "0.24 eV (29%)"}, "desorption_barrier_of_the_by_product_eV": {"r²SCAN+rVV10": 0.76, "rev-vdW-DF2": 0.66, "optB88-vdW": 0.7, "HSE06-D3(BJ)": 0.56, "ωB97M-V": 0.8, "spread": "0.24 eV (32%)"}, "vibrations": "calculated", "log10_prefactor_per_second_at_250_C": 13.8}, "log10_rate_of_the_fastest_reaction_per_site_per_second": {"r²SCAN+rVV10": [-6.8, -4.7, -3.3], "rev-vdW-DF2": [-8.0, -5.7, -4.2], "optB88-vdW": [-8.6, -6.2, -4.6], "HSE06-D3(BJ)": [-7.6, -5.4, -3.9], "ωB97M-V": [-7.8, -5.6, -4.1], "spread": [1.8, 1.5, 1.3]}, "notes_on_the_results": {"doubts": ["The bound molecule has a bond far longer than in the gas (H–H, by 23%), so it's only loosely called whole.", "D3's coefficients for Mo switch near these structures, by a step of about 0.09 eV for each such atom, so HSE06-D3(BJ)'s values are less sure."]}}}, "comparison": {"about": "These are calculated steps on ideal slabs, and no forecast of whether or where a film grows, even where the methods agree. A rule that we built on such steps called 22 of 50 published cases of selective deposition rightly (44%), where always saying “no selectivity” gets 25. What follows comes from the same states as the rates above. The precursor's uptake is how often an empty site gains it for at least a second. Where the bound molecule stays that long, every collision is assumed to count, less any that a calculated saddle before that state turns back. Otherwise it's the collisions times the chance of its likeliest reaction that leaves its central atom there. It has a range where a product can fall back or carry that atom off, or where the whole molecule, if it ignored its neighbours, would fill most sites but leaves within a second, as the further step that uses that state up takes a second or no time. Where r²SCAN+rVV10 has a by-product leave within that second, its calculated exit is the further step, and gives no range.", "log10_of_the_precursor's_uptake_on_TaN(100)_over_that_on_SiO₂": {"r²SCAN+rVV10": [0.0, 0.0, 0.0], "rev-vdW-DF2": [0.0, 0.0, 0.0], "optB88-vdW": [0.0, 0.0, 0.0], "spread": [0.0, 0.0, 0.0]}, "at_250_C": "By r²SCAN+rVV10, on TaN(100) the precursor binds by 5.2 eV and stays, and is assumed to be taken up at every collision, which is an upper limit, as any barrier on its way in is left out. On TaN(100) the face has to rearrange to reach its bound state. On SiO₂ the precursor is taken up by reacting (O–H* + Mo(NMe₂)₄ → O–Mo(NMe₂)₃* + HNMe₂), at about 10^4 s⁻¹. On SiO₂ DFT didn't search for a barrier on the way to that path's start, so the rate may be too high. Its calculated uptake is within tenfold on the two by all 3 methods. It's over 1 s⁻¹ on both by all 3 methods."}, "run_times": {"about": "Measured hours of all the calculations that this pair draws on, most of which other records share. A card is a GPU.", "programs": ["dft", "dft", "PET-MAD-S 1.6.0", "simple-dftd3 1.7"], "r²SCAN+rVV10": {"core_hours": 3410.76}, "rev-vdW-DF2": {"core_hours": 127.65}, "optB88-vdW": {"core_hours": 124.82}, "HSE06-D3(BJ)": {"core_hours": 20.15, "card_hours": 0.04}, "ωB97M-V": {"core_hours": 35.13, "card_hours": 0.09}, "searches, and other runs": {"core_hours": 370.4, "card_hours": 0.1}}}